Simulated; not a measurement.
{"formula": "K3NaAm2O6", "space_group": "C2/c", "property": "Bader charges", "method": {"name": "r²SCAN, with Bader's analysis of the density", "program": "our DFT code", "known_error": "In our tests on over 100 crystals, our DFT code's and VASP's mean charges of an element differed by 0.01 e in the median, and by about 0.3 e at most, in perchlorates, where our DFT code's match a calculation with all the electrons."}, "notes": ["A Bader charge is not an oxidation state: in a salt it's usually smaller, and in an alloy it also counts how the atoms share the space.", "Our own script averages the atoms' charges, and gives any maximum of the density on a bond between two like atoms of a non-metal or metalloid to those atoms.", "The values leave out spin–orbit coupling.", "The remaining notes are on the crystal's structure and ground state.", "Nearly all the compounds of Am from which the hull is built are copies of like elements' compounds, so a missing competing phase is likelier than usual.", "A partly filled 5f shell has several states in r²SCAN, and a calculation can end in one that is up to 0.1 eV per atom above the lowest, with another gap and another ranking of the magnetic orders. In our tests against measurement, r²SCAN bound trivalent americium too weakly, by about 0.8 eV for each Am atom, and tetravalent by 0.4. So it can make americium divalent where it really isn't.", "r²SCAN puts the filled 5f levels of americium too high and the empty ones too low, so the real gap may be much wider than r²SCAN's, as it was by 1.5 to 2 eV in our tests of three dioxides.", "r²SCAN can choose the wrong magnetic order, or give one to a crystal that really has none."], "caution": "The crystal's structure or ground state is in some doubt; see the notes after the results.", "values": {"mean_charges_e": {"K": 0.82, "Na": 0.87, "Am": 2.22, "O": -1.29}, "mean_basin_volumes_Å3": {"K": 18.8, "Na": 8.6, "Am": 16.4, "O": 16.1}}, "structure": {"cell": {"a": 6.061, "b": 10.483, "c": 12.408, "beta": 99.22}, "sites": [["K", "4c", 0.25, 0.25, 0], ["K", "8f", 0.2328, 0.078, 0.5001], ["Na", "4e", 0, 0.9148, 0.25], ["Am", "4e", 0, 0.2514, 0.25], ["Am", "4e", 0, 0.5855, 0.25], ["O", "8f", 0.101, 0.4117, 0.1551], ["O", "8f", 0.1538, 0.0993, 0.157], ["O", "8f", 0.1429, 0.267, 0.6525]], "relaxed_in": "r²SCAN", "starting_structure": "a guess, made by putting other elements into another crystal's structure, with its cell estimated from like compounds, by learned potentials and a fit to DFT's volumes"}, "ground_state": {"method": "r²SCAN", "program": "our DFT code", "energy_above_hull_meV_per_atom": 0, "magnetic_order": "ferromagnetic", "kind_of_order_is_decided_in_this_method": false}, "notes_on_the_results": {"notes": ["The remaining notes are on the crystal's structure and ground state.", "The ground state's moments on americium are the spins alone, without the orbital moments that spin–orbit coupling brings. The real moments on americium, and their order, may be quite different, or they may vanish.", "The magnetic order is undecided, since the lowest states are too close to rank with confidence."]}, "run_times": {"this_property": ["Our DFT code, r²SCAN single point with Bader charges (24 atoms, 108 k-points, spin-polarised): 47 s on 16 vCPUs (Intel Xeon)."]}}